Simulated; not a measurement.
{"formula": "Ta2MnPd9", "space_group": "P4/mmm", "property": "altermagnetism and spin splitting", "method": {"name": "r²SCAN", "program": "dft", "known_error": "Its classing of a given order agreed with a second analysis for all 137 antiferromagnets in our tests, so it is as sure as the calculated order and structure."}, "notes": ["In the calculated order, spins are opposed in half of the Mn–Mn pairs at 3.93 Å and in all at 5.55 Å. The real crystal's pattern can be another.", "The values leave out spin–orbit coupling.", "The remaining notes are on the crystal's structure and ground state.", "r²SCAN can give a metal moments that are too large, or that the real one lacks, and can choose the wrong order."], "structure": {"cell": {"a": 3.925, "c": 11.79}, "sites": [["Ta", "2g", 0, 0, 0.3254], ["Mn", "1a", 0, 0, 0], ["Pd", "1c", 0.5, 0.5, 0], ["Pd", "2e", 0, 0.5, 0.5], ["Pd", "2h", 0.5, 0.5, 0.3372], ["Pd", "4i", 0, 0.5, 0.1712]], "relaxed_in": "r²SCAN", "starting_structure": "a calculated one from the Alexandria database"}, "values": {"is_altermagnet": false, "largest_spin_moment_within_a_sphere_μB": 4.33}, "ground_state": {"method": "r²SCAN", "program": "dft", "energy_above_hull_meV_per_atom": 21, "magnetic_order": "antiferromagnetic"}, "notes_on_the_results": {"notes": ["It isn't an altermagnet, since a translation takes one spin's atoms to the other's, which makes the two spins' bands the same at every k-point. None of the orders that were searched is one."]}}